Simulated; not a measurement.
{"formula": "LaCrTeO6", "space_group": "P-31c", "property": "relaxed structure and formation energy", "method": {"name": "r²SCAN+U (U = 1 eV on Cr)", "program": "dft", "known_error": "On oxides and halides with a U in our tests, it missed measured formation enthalpies by 0.03 eV per atom and volumes by 1% on average. Its competing phases and elements may have used any of our builds. Put on one zero, their energies agreed within 0.13 meV per atom in nine of ten, but about one magnetic run in fifty ended in another state."}, "notes": ["A learned potential took the relaxation's first steps, and DFT finished it. No distortion of lower symmetry was looked for, except any that an order of spins or orbitals brings, so the crystal may be unstable against one.", "The values with spin–orbit coupling rest on a further run, with no atom moved and the spins started along c. All the others leave it out.", "The hull is built from a list of measured and predicted phases of these elements, in the same method. Most of those were relaxed by a learned potential and then loosely by DFT, which in a few left the potential's cell as it was.", "The energies of the metals with a U, and of O₂, F₂ and Cl₂, each have a shift that is fitted to measured formation enthalpies.", "Its gap is called direct or indirect in the zone of the magnetic cell, which is twice as large as the crystal's primitive cell and folds its bands.", "In our tests on oxides, the gap in r²SCAN with a U missed measured ones by 0.5 eV on average, and was about as often too wide as too narrow.", "r²SCAN+U can choose the wrong magnetic order, or give one to a crystal that really has none."], "values": {"formation_energy_eV_per_atom": -2.405, "energy_above_hull_meV_per_atom": 0, "band_gap_eV": 3.22, "gap_is_direct": false, "least_direct_gap_eV": 3.32, "density_g_per_cm3": 5.7, "volume_Å3_per_atom": 13.42, "magnetic_order": "antiferromagnetic", "kind_of_order_is_decided_in_this_method": true, "net_moment_μB_per_formula_unit": 0.0, "formation_energy_with_spin_orbit_eV_per_atom": -2.398, "band_gap_with_spin_orbit_eV": 3.23, "dimensions_of_bonding": 3, "is_polar": false, "nearest_neighbours_Å": {"Te–O": 1.93, "Cr–O": 1.99, "La–O": 2.45}, "neighbours": {"La": "6 O at 2.45 Å [LaO₆ octahedron, angles 85 to 95°]", "Cr": "6 O at 1.99 Å [CrO₆ octahedron, angles 79 to 95°]", "Te": "6 O at 1.93 Å [TeO₆ octahedron, angles 82 to 95°]", "O": "1 Te at 1.93 Å, 1 Cr at 1.99 Å (Te–O–Cr 99°) and 1 La at 2.45 Å"}, "shortest_distances_of_other_pairs_Å": {"La–Cr": 3.96}, "lowest_mixture_of_other_formulas": [{"formula": "Cr2TeO6", "space_group": "P4_2/mnm", "share_of_atoms": 0.5, "formation_energy_eV_per_atom": -1.906}, {"formula": "La2TeO6", "space_group": "P2_12_12_1", "share_of_atoms": 0.5, "formation_energy_eV_per_atom": -2.84, "structure_is_from": "the Materials Project"}], "energy_above_that_mixture_meV_per_atom": -32}, "structure": {"cell": {"a": 5.173, "c": 10.422}, "sites": [["La", "2b", 0, 0, 0], ["Cr", "2c", "1/3", "2/3", 0.25], ["Te", "2d", "2/3", "1/3", 0.25], ["O", "12i", 0.0089, 0.3757, 0.6462]], "relaxed_in": "r²SCAN+U (U = 1 eV on Cr)", "before_relaxation": {"source": "a calculated one from the Materials Project", "space_group": "P-31c", "cell": {"a": 5.25, "c": 10.437}, "sites": [["La", "2b", 0, 0, 0], ["Cr", "2c", "1/3", "2/3", 0.25], ["Te", "2d", "2/3", "1/3", 0.25], ["O", "12i", 0.0099, 0.3748, 0.6448]]}}, "measured": ["The measured magnetic order is antiferromagnetic (quoted by Zvereva et al., Materials, 2021).", "A real order can be non-collinear, or repeat over a longer distance than any of the few arrangements that are calculated."], "notes_on_the_results": {"notes": ["Through its 6 O, La shares corners with 6 Cr and 6 Te. Through its 6 O, Cr shares edges with 3 Te, and corners with 6 La. Through its 6 O, Te shares edges with 3 Cr, and corners with 6 La.", "The formation energy is relative to double hcp La, Cr's fitted energy, trigonal Te and O₂'s fitted energy.", "Learned potentials relaxed some other structures of this formula and put them higher, and DFT didn't calculate them. The nearest is in space group Cm, and is estimated to lie about 205 meV per atom higher.", "The relaxed crystal is itself among the listed phases, one from the Materials Project, and the Materials Project or the COD lists a sample in its space group.", "Occupations of the d shells' natural orbitals, out of 1 for each spin, with U = 1 eV on Cr: Cr, majority 0.98 × 2, 0.97, 0.30 × 2 and minority 0.24 × 2, 0.09 × 2, 0.07."]}, "run_times": {"relaxation_and_ground_state": ["r²SCAN+U single point, 5 runs (18 atoms, spin-polarised): from 9 s (48 k-points, light settings) to 14 s (100 k-points, light settings) on 4 vCPUs (AMD EPYC), summing to 59 s.", "r²SCAN+U single point, 7 runs (spin-polarised): from 9 s (36 atoms, 24 k-points, light settings) to 51 s (36 atoms, 128 k-points) on 16 vCPUs, summing to 1.9 min.", "r²SCAN+U relaxation (18 atoms, 48 k-points, spin-polarised, 5 steps): 10 s on 16 vCPUs (AMD EPYC).", "r²SCAN+U single point (18 atoms, 48 k-points, light settings): 8 s on 4 vCPUs (AMD EPYC).", "r²SCAN+U single point with band energies, 4 runs (36 atoms, spin-polarised): from 18 s (16 k-points, bands at 14 k-points) to 55 s (128 k-points, bands at 74 k-points) on 16 vCPUs (AMD EPYC), summing to 2.4 min.", "r²SCAN+U+SOC single point with band energies (36 atoms, 16 k-points, bands at 14 k-points): 4.7 min on 16 vCPUs (AMD EPYC).", "Together these used 2.5 vCPU-hours."]}}